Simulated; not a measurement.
{"formula": "Nb", "space_group": "Im-3m", "property": "the elastic constants, and the bulk, shear and Young's moduli", "method": {"name": "small strains, starting from the crystal as relaxed in AM05", "program": "VASP 6.6.1", "run_in": "AM05", "as_run": ["VASP strained the relaxed crystal, in AM05."], "in_general": "The cell is strained slightly along each independent direction, its atoms are relaxed, and the elastic constants are read from the stresses, in the ground state's own method and magnetic order. The moduli are Hill's means for a dense polycrystal at 0 K. They say how a perfect crystal gives at first, and nothing of when it yields or breaks. Our DFT code, VASP or ABINIT gives the forces and stresses, and our own scripts fit the constants to them. Outside our DFT code they also relax the atoms, and they correct VASP's stress for its cutoff."}, "notes": ["VASP strained the relaxed crystal, in AM05."], "caution": "Some of these results are doubtful; see the notes after them.", "structure": {"cell": {"a": 3.269}, "sites": [["Nb", "2a", 0, 0, 0]], "relaxed_in": "AM05", "starting_structure": "a measured one from the Crystallography Open Database"}, "values": {"bulk_modulus_in_GPa": 182, "shear_modulus_in_GPa": 31, "Young's_modulus_in_GPa": 89}, "notes_on_the_results": {"notes": ["Elastic constants in GPa (atoms relaxed under strains of about 2%): C₁₁ = 265, C₁₂ = 141, C₄₄ = 19.0.", "A polycrystal, by Hill's mean: bulk modulus 182 GPa, shear modulus 31.2 GPa, Young's modulus 88.6 GPa, Poisson's ratio 0.42. The crystal is so anisotropic that the mean is only a rough guide, since Reuss's and Voigt's bounds put the shear modulus between 26.2 and 36.2 GPa."]}, "run_times": {"this_calculation": ["The learned potential PET-OMat, finite-difference Hessian to precondition DFT's relaxation, 2 runs (1 atom): 1 s each on 4 vCPUs (AMD EPYC).", "VASP, AM05 relaxation in a fixed cell for the elastic constants, 2 runs (1 atom, 29×29×29 k-mesh, 1 step): 92 s to 2.9 min each on 16 vCPUs (AMD EPYC).", "Together these used 71 vCPU-minutes."]}}